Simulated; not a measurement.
{"formula": "CaSn2O5", "space_group": "P-1", "property": "vacancy", "of": {"defect": "Sn vacancy", "site": ["Sn", "2i", 0.3706, 0.7363, 0.7628], "charge": 0}, "method": {"name": "r²SCAN supercell, relaxed in a fixed cell", "program": "dft", "known_error": "In 25 pure metals the vacancy's energy was 0.3 eV from the measured one on average and up to 1.1 eV off, and five vacancies other than O's in compounds with a gap were 0.2 to 1.1 eV too low; no alloy or metallic compound was checked, and of magnetic compounds only two oxides, whose O vacancies were 0.3 and 0.9 eV too high."}, "notes": ["Those differ slightly, which adds to the error of any difference between the runs, and can by itself fail a check.", "It is in a supercell of 80 atoms that repeats every 10.0 Å.", "In the compound the chemical potential of Sn is at most its element's, and wherever it is lower, the vacancy costs less by as much.", "Only the neutral defect was calculated, though in a crystal with a gap a charged one may cost less.", "An element's sites are numbered in the order in which the structure lists them.", "The values leave out spin–orbit coupling.", "The remaining notes are on the crystal's structure and ground state.", "The gap of an oxide of Zn, Cd, In or tetravalent Sn in r²SCAN is often half the real one."], "caution": "The crystal's structure or ground state is in some doubt; see the notes after the results.", "structure": {"cell": {"a": 5.417, "b": 6.108, "c": 7.461, "alpha": 108.29, "beta": 92.13, "gamma": 114.24}, "sites": [["Ca", "2i", 0.3464, 0.7024, 0.2499], ["Sn", "1a", 0, 0, 0], ["Sn", "1b", 0, 0, 0.5], ["Sn", "2i", 0.3706, 0.7363, 0.7628], ["O", "2i", 0.0256, 0.669, 0.871], ["O", "2i", 0.2032, 0.0309, 0.2626], ["O", "2i", 0.263, 0.8581, 0.5656], ["O", "2i", 0.3036, 0.371, 0.6477], ["O", "2i", 0.407, 0.1786, 0.9767]], "relaxed_in": "r²SCAN", "starting_structure": "a guess, made by putting other elements into another crystal's structure, and relaxing or resizing it with learned potentials"}, "values": {"formation_energy_with_its_atom_put_in_its_element_eV": 8.78, "the_same_with_no_atom_moved_eV": 11.87, "element_as": "grey Sn (space group Fd-3m)", "change_of_net_moment_muB": 2.0}, "ground_state": {"method": "r²SCAN", "program": "dft", "energy_above_hull_meV_per_atom": 68, "magnetic_order": "none"}, "notes_on_the_results": {"notes": ["Of the sites that DFT relaxed, the cheapest is Sn3.", "Relaxing moves the nearest atoms: 5 O by between 1.03 Å inwards and 0.41 Å outwards. That counts only the distance from the site, and the whole move is up to 1.55 Å. The distances that shorten by 0.4 Å or more, to under 3.6 Å, are 1 O–O from 2.98 to 1.23 Å, 1 O–Sn from 2.59 to 2.10 Å, 1 Ca–O from 3.36 to 2.67 Å, 1 Ca–O from 3.36 to 2.94 Å, 1 Ca–O from 4.78 to 3.54 Å, 1 O–Sn from 4.10 to 3.39 Å and 2 more, which may include new bonds. One further O atom moves by 0.6 Å.", "The crystal's gap in r²SCAN is 2.50 eV, and the vacancy leaves 5.0 electrons in it, about 0.4 eV above the valence band, and 1.0 empty states in it, about 1.5 eV above the valence band, and 1.0 empty states in it, about 1.9 eV above the valence band. Further filled levels lie up to about 0.2 eV above the valence band.", "A learned potential (PET-OMat) gave DFT its first guess. It also pushed the atoms around this vacancy to look for other minima, and the lowest that it reached in that way led DFT to a higher form. Ten further starting structures for DFT, on one of the sites, had a new bond or two between the vacancy's anions, or one anion moved into the empty site. Those gave no clearly lower form. Each guess in which two O had paired was also relaxed with spin on them from its first step. That gave the lowest form. Such a search can miss a still lower form. Also relaxed: Sn3 from a starting structure with bonded anions, 0.15 eV higher (its largest move is O's 2.17 Å, its shortest new contact is O–O at 1.42 Å and its highest filled level lies about 0.9 eV above the valence band); Sn3 from a starting structure with bonded anions, 0.44 eV higher (its largest move is O's 1.91 Å, its shortest new contact is O–O at 1.45 Å and its highest filled level lies about 1.1 eV above the valence band); Sn3 from a pushed guess, 0.50 eV higher (its largest move is O's 1.56 Å, its shortest new contact is O–O at 1.41 Å and its highest filled level lies about 1.0 eV above the valence band); Sn3 from a starting structure with an anion in the empty site, 0.72 eV higher; Sn3 from the undistorted crystal, 1.80 eV higher; Sn3 from a starting structure with bonded anions, 1.94 eV higher; Sn3 from a starting structure with an anion in the empty site, 2.44 eV higher; Sn3 from a starting structure with bonded anions, 2.68 eV higher; Sn3 from a starting structure with bonded anions, 2.80 eV higher. Part of that comparison is only on the relaxation's coarser k-points. Further sites were relaxed only with that potential, which puts Sn2 and Sn1 higher, though it can misrank them.", "The remaining notes are on the crystal's structure and ground state.", "Learned potentials relaxed some other structures of this formula and put them higher, and DFT didn't calculate them, so one may still be lower."]}, "run_times": {"this_property": ["The learned potential PET-OMat, relaxations of a supercell with a vacancy (79 atoms, 3 defect positions): 80 s on 16 vCPUs (Intel Xeon).", "r²SCAN relaxation in a fixed cell, 14 runs (79 atoms, 8 k-points): from 57 s (9 steps) to 3.7 min (spin-polarised, 17 steps) on 16 vCPUs, summing to 21 min.", "r²SCAN single point, 26 runs (79 atoms): from 23 s (8 k-points) to 71 s (8 k-points, spin-polarised) on 16 vCPUs, summing to 18 min.", "r²SCAN single point, 2 runs (16 atoms): 9 s (40 k-points) and 17 s (90 k-points) on 4 vCPUs (AMD EPYC).", "r²SCAN single point (79 atoms, 8 k-points, spin-polarised): 3.1 min on 16 vCPUs (AMD EPYC).", "r²SCAN single point (79 atoms, 8 k-points, spin-polarised): 18 min on 4 vCPUs (Intel Xeon).", "r²SCAN relaxation in a fixed cell, 2 runs (79 atoms, 8 k-points, spin-polarised): 3.3 min (11 steps) and 9.2 min (10 steps) on 16 vCPUs (Intel Xeon).", "r²SCAN relaxation in a fixed cell (80 atoms, 8 k-points, 7 steps): 2.8 min on 4 vCPUs (Intel Xeon).", "r²SCAN single point, 4 runs (79 atoms, 8 k-points, spin-polarised): 2.9 to 6.1 min each on 4 vCPUs (Intel Xeon), summing to 18 min.", "r²SCAN single point (79 atoms, 18 k-points, spin-polarised): 3.0 min on 16 vCPUs (Intel Xeon).", "Together these used 18 vCPU-hours.", "Its runs, timed or not, include those on the perfect crystal, but not any shared ones behind its element's energy."]}}